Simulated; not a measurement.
{"formula": "Hf2VGa2", "space_group": "P4/mbm", "property": "plasma frequency and Fermi velocity", "method": {"name": "r²SCAN", "program": "The DFT code and BoltzTraP2 26.3.1", "known_error": "In our tests on 28 metals, its plasma frequencies missed the measured ones by 13% in the median and were mostly too high, most of all in the magnets Fe and FeSn, at 1.7 and 2.6 times the measured."}, "notes": ["BoltzTraP2 interpolated the bands from 160 irreducible k-points. The sums over the Fermi surface are at 300 K, without spin–orbit coupling. The plasma frequency is Drude's, unscreened. All electrons are taken to have one mean free path λ, which isn't calculated. Correlations that make electrons heavier are left out.", "These are the figures of the magnetic order that is given, and can change much with that order.", "The remaining notes are on the crystal's structure and ground state.", "r²SCAN can give a metal moments that are too large, or that the real one lacks, and can choose the wrong order."], "structure": {"cell": {"a": 6.893, "c": 3.754}, "sites": [["Hf", "4g", 0.1754, 0.6754, 0], ["V", "2b", 0, 0, 0.5], ["Ga", "4h", 0.3729, 0.8729, 0.5]], "relaxed_in": "r²SCAN", "starting_structure": "a calculated one from the Alexandria database"}, "values": {"plasma_frequency_eV": 1.81, "rms_fermi_velocity_1e5_m_per_s": 2.61, "resistivity_times_mean_free_path_1e-16_ohm_m2": 42.3, "lowest_plasma_frequency_eV": 1.46, "highest_plasma_frequency_eV": 1.96, "resistivity_times_mean_free_path_along_best_axis_1e-16_ohm_m2": 35.3, "resistivity_times_mean_free_path_along_worst_axis_1e-16_ohm_m2": 69.5}, "ground_state": {"method": "r²SCAN", "program": "dft", "energy_above_hull_meV_per_atom": 12, "magnetic_order": "antiferromagnetic"}, "notes_on_the_results": {"notes": ["The plasma frequency is 1.96 eV in the ab plane and 1.46 along c, with a root mean square of 1.81. On their own k-mesh, these sums have 0.33 states per eV and atom at the Fermi level.", "The resistivity times λ is 35.3 × 10⁻¹⁶ Ω m² in the ab plane and 69.5 along c, with a harmonic mean of 42.3."]}, "run_times": {"this_property": ["r²SCAN single point with band energies, 5 runs (20 atoms, 250 k-points, spin-polarised): from 25 s (bands at 30 k-points) to 2.5 min (bands at 320 k-points) on 16 vCPUs, summing to 7.8 min.", "BoltzTraP2, band interpolation and Boltzmann transport, 3 runs (20 atoms, 16 bands): from 2 s (30 irreducible k-points) to 3 s (160 irreducible k-points) on 4 vCPUs (AMD EPYC), summing to 7 s.", "Together these used 2.1 vCPU-hours."]}}